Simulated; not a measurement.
{"formula": "Y2Pt2Ga", "space_group": "C2/c", "property": "orbital make-up of the electronic states", "method": {"name": "r²SCAN, with Löwdin's projections of the states", "program": "our DFT code", "known_error": "In our tests on 61 crystals, our DFT code and VASP agreed within 0.05 eV on a centre and 1 point on a share nine times in ten, but another choice of orbitals often changes a share by 10 to 60% of itself, and typically moves a centre by 0.1 eV, or by 0.3 for an early metal's d and 0.7 for a metal's p."}, "notes": ["Our DFT code projects the states on free atoms' orbitals, made orthogonal by Löwdin's method, and our own script averages over energy, so counts and shares are approximate.", "A shell's centre is the mean energy of the middle 80% of its filled states, over all its element's atoms, and its marks are the means around their 10% and 90% points. Its count includes its share of the bonds, so a formally empty shell has one too.", "Energies are from the Fermi level, and states are counted down to −12 eV, or −17 for Y 4d, Ga 4s and Ga 4p. A shell may have gaps between its marks, so its centre is a mean and needn't be a level. Weight in a distant band can pull a mark far out, and the centre too.", "Densities of states are of both spins, and are converged to about 5%, except beside narrow peaks and in dips. Those at the Fermi level are averaged over about 0.1 eV, so beside a steep edge they take in its tail.", "The rest of the states lies in shells that aren't named, such as most elements' outer s, or in no orbital, as between the atoms. Most metals' empty p shells aren't projected on, so their neighbours' counts and shares take in part of that weight.", "The d shell of Y is wide enough to take in part of the neighbours' states, so its weight in the filled states and at the Fermi level can be too high.", "These states are calculated without spin–orbit coupling, which would split Pt 5d."], "values": {"filled_shells": {"Y 4d": {"electrons_per_atom": 2.0, "centre_eV": -2.76, "lower_mark_eV": -5.8, "upper_mark_eV": -0.3}, "Pt 5d": {"electrons_per_atom": 8.9, "centre_eV": -3.83, "lower_mark_eV": -5.2, "upper_mark_eV": -2.3}, "Ga 4s": {"electrons_per_atom": 1.2, "centre_eV": -6.91, "lower_mark_eV": -8.6, "upper_mark_eV": -2.0}, "Ga 4p": {"electrons_per_atom": 2.5, "centre_eV": -2.93, "lower_mark_eV": -5.7, "upper_mark_eV": -0.4}}, "states_at_the_fermi_level_per_eV_per_atom": 0.57, "mean_states_per_eV_per_atom_in_ranges_from_the_fermi_level": {"−1.5 to 0 eV": 0.47, "−0.3 to 0 eV": 0.55, "0 to 0.3 eV": 0.6, "0 to 1.5 eV": 0.71}, "shares_at_the_fermi_level_percent": {"Y 4d": 51, "Ga 4p": 21, "Pt 5d": 12, "Ga 4s": 1, "the rest": 15}, "states_at_the_fermi_level_per_eV_per_atom_of_its_element": {"Y 4d": 0.73, "Pt 5d": 0.17, "Ga 4s": 0.03, "Ga 4p": 0.58}}, "structure": {"cell": {"a": 9.758, "b": 5.52, "c": 7.879, "beta": 104.55}, "sites": [["Y", "8f", 0.1511, 0.1434, 0.1513], ["Pt", "8f", 0.1304, 0.3686, 0.4996], ["Ga", "4e", 0, 0.6652, 0.25]], "relaxed_in": "r²SCAN", "starting_structure": "a calculated one from the Alexandria database"}, "ground_state": {"method": "r²SCAN", "program": "our DFT code", "energy_above_hull_meV_per_atom": 66, "magnetic_order": "none"}, "notes_on_the_results": {"notes": ["Within 1.5 eV of the Fermi level the density of states, per eV and atom and averaged over about 0.1 eV, is highest (0.96) at +0.55 eV. Within 1.5 eV of the Fermi level it is lowest (0.34) at −0.70 eV."]}, "run_times": {"this_property": ["Our DFT code, r²SCAN single point with density of states (10 atoms, 320 k-points, 1,764-point k-mesh for the density of states): 44 s on 16 vCPUs (AMD EPYC)."]}}